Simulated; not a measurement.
{"formula": "Cd2TeSe", "space_group": "P-4m2", "property": "core-level shift in X-ray photoemission", "of": {"line": "Se 3d", "reference": "2H-NbSe₂, in space group 194"}, "method": {"name": "r²SCAN without spin–orbit coupling, with a core electron taken out of one atom in a supercell of 32 atoms, and the valence electrons relaxed (ΔSCF). Our own script subtracts the reference crystal's result", "program": "VASP 6.6.1, with our DFT code and pydefect 0.10.1 for a charged supercell's images", "known_error": "In our tests on 31 lines of mostly covalent crystals with a gap and no oxygen or halogen, it missed the measured shifts by 0.3 eV on average, usually too high, and by about 0.9 in diamond, AlN and ZnS, while in ionic oxides most shifts were about 1 eV too high."}, "notes": ["The hole leaves the supercell charged. The screening part includes a correction of +0.29 eV for its periodic images, with the electrons' permittivity of 7.1 that our DFT code gives in r²SCAN.", "Counted from the valence band's top, as the known error's measurements of such crystals are too, a shift tells as much of that top as of the atom's charge. Counted from the Fermi level, as most spectra are, the line would lie higher by up to that top's real distance from the conduction band. The top is r²SCAN's, whose error differs between kinds of state, so a small shift between two crystals with unlike tops may be the functional's.", "If the valence band's top is mainly of the p states of Te, spin–orbit coupling would raise it, and the shift with it, by tenths of an eV.", "A positive shift is a higher binding energy than the reference's. The initial-state part is from the level's depth in the ground state, and the screening part is positive where the hole is screened less well than in the reference. Satellites, vibrations and surfaces are left out.", "The level's depth is from the crystal's own cell, and the screening part from two runs of the supercell with the same settings, with the hole and without. There the hole's atom is a species of its own, and the others may have softer PAW files.", "The reference was calculated at its measured structure.", "The remaining notes are on the crystal's structure and ground state.", "Without spin–orbit coupling, a narrow gap in r²SCAN+rVV10 of a compound of Sb, Te, Hg or Tl can be too wide as well as too narrow.", "With spin–orbit coupling a gap in r²SCAN+rVV10 is usually too narrow, so it needn't be nearer the real one than the gap without."], "values": {"binding_energy_from_the_valence_band_top_eV": 53.31, "binding_energy_shift_eV": 0.21, "initial_state_part_eV": -0.34, "screening_part_eV": 0.55, "counted_from": "the valence band's top", "reference_counted_from": "the Fermi level"}, "structure": {"cell": {"a": 4.47, "c": 6.284}, "sites": [["Cd", "2g", 0, 0.5, 0.2679], ["Te", "1a", 0, 0, 0], ["Se", "1c", 0.5, 0.5, 0.5]], "relaxed_in": "r²SCAN+rVV10", "starting_structure": "a calculated one from the Materials Project"}, "ground_state": {"method": "r²SCAN+rVV10", "program": "our DFT code", "energy_above_hull_meV_per_atom": 15, "magnetic_order": "none"}, "run_times": {"this_property": ["Our DFT code, r²SCAN DFPT permittivity and Born charges with their ground state (4 atoms, 256 k-points, 864-point k-mesh for the density and further k-points of its own for the field's response): 53 s on 4 vCPUs (AMD EPYC).", "pydefect, image-charge correction: 2 s on 4 vCPUs (AMD EPYC).", "Its runs, timed or not, include those on its reference."]}}